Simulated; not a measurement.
{"series": "S on P in InAlP₂", "what_changes": "the dopant's concentration, and with it the shape of its ordered array", "about": "These values are gathered from the members' own records, and the series may have further members that aren't given here. A pair of members is compared in the methods that have both. The methods disagree on it if two put it in opposite orders, each by more than any stated margin, and it's otherwise too close to tell if one is within that margin. Signs are counted likewise. A percentage is null where the mean size is within the margin. Agreement between methods doesn't show that they're right.", "quantities": [{"quantity": "free electrons for each dopant, with holes negative", "methods_and_checks": ["Plane-wave PAW calculations in VASP 6.6.1 (our patched build) of ordered supercells with the undoped lattice, on r²SCAN's structures (with rVV10 in a layered host), with no spin–orbit coupling. Our own script unfolds their bands onto the host's."], "members": [{"member": "1.56% of the P sites (3.4×10²⁰ cm⁻³)", "note": "In TASK the conduction edge is another state than in the other methods.", "r²SCAN": 1.0, "TASK": 1.0, "LAK": 1.0}, {"member": "3.12% of the P sites (6.8×10²⁰ cm⁻³)", "note": "In TASK the conduction edge is another state than in the other methods.", "HSE06": 1.0, "r²SCAN": 1.0, "TASK": 1.0, "LAK": 1.0}, {"member": "6.25% of the P sites (1.4×10²¹ cm⁻³)", "note": "In HSE06, r²SCAN, TASK and LAK its effect on the Fermi level is uncertain. In TASK the conduction edge is another state than in the other methods.", "HSE06": 1.0, "r²SCAN": 1.0, "TASK": 1.0, "LAK": 1.0}], "agreement": {"margin": 0.15, "all methods": {"on_each_member's_sign": {"agree": 3, "disagree": 0}, "on_each_pair's_order": {"agree": 0, "disagree": 0, "too_close_to_tell": 3}}, "TASK against r²SCAN": {"on_each_member's_sign": {"agree": 3, "disagree": 0}, "on_each_pair's_order": {"agree": 0, "disagree": 0, "too_close_to_tell": 3}, "mean_difference": 0.0, "mean_absolute_difference_as_percent_of_the_mean_size": 0.0, "mean_absolute_difference_in_changes_between_members_as_percent_of_their_mean_size": null}, "LAK against r²SCAN": {"on_each_member's_sign": {"agree": 3, "disagree": 0}, "on_each_pair's_order": {"agree": 0, "disagree": 0, "too_close_to_tell": 3}, "mean_difference": 0.0, "mean_absolute_difference_as_percent_of_the_mean_size": 0.0, "mean_absolute_difference_in_changes_between_members_as_percent_of_their_mean_size": null}, "HSE06 against r²SCAN": {"on_each_member's_sign": {"agree": 2, "disagree": 0}, "on_each_pair's_order": {"agree": 0, "disagree": 0, "too_close_to_tell": 1}, "mean_difference": 0.0, "mean_absolute_difference_as_percent_of_the_mean_size": 0.0, "mean_absolute_difference_in_changes_between_members_as_percent_of_their_mean_size": null}}}, {"quantity": "the change in the gap between the host's band edges, at the undoped lattice, in eV", "methods_and_checks": ["Plane-wave PAW calculations in VASP 6.6.1 (our patched build) of ordered supercells with the undoped lattice, on r²SCAN's structures (with rVV10 in a layered host), with no spin–orbit coupling. Our own script unfolds their bands onto the host's. None of these functionals has the carriers' dynamical screening, which narrows a real doped crystal's gap, and only the hybrid has part of their exchange. The gap's narrowing by carriers missed our check: for Si in β-Ga₂O₃ and Zn in GaAs, HSE06 gave only about 12% of that inferred from measurements, and the meta-GGAs about 5%. For 11 isovalent dopants in tetrahedral hosts and In₂O₃, HSE06's change of gap, with the lattice free, always had the measured sign, and a median error of 0.02 eV, or 18% (15 to 34% in the meta-GGAs). It missed our check on the differences between one host's dopants. The array's shape matters. For 147 dopants in two shapes of cell, scaled to one concentration, r²SCAN's change of gap differed by a median of 0.012 eV (28% of it), and for one in ten by over 0.04 eV, or more than its own size. The edges are the host's own, at Γ and at M, and each is the mean of any states that the dopant splits, at one k-point of the cell. Its own states, a split-off one or another valley may lie further into the gap."], "members": [{"member": "1.56% of the P sites (3.4×10²⁰ cm⁻³)", "note": "In TASK the conduction edge is another state than in the other methods.", "r²SCAN": -0.017, "TASK": -0.019, "LAK": -0.017}, {"member": "3.12% of the P sites (6.8×10²⁰ cm⁻³)", "note": "In TASK the conduction edge is another state than in the other methods.", "HSE06": -0.013, "r²SCAN": 0.01, "TASK": 0.002, "LAK": 0.012}, {"member": "6.25% of the P sites (1.4×10²¹ cm⁻³)", "note": "In HSE06, r²SCAN, TASK and LAK its effect on the Fermi level is uncertain. In TASK the conduction edge is another state than in the other methods.", "HSE06": -0.009, "r²SCAN": 0.03, "TASK": 0.006, "LAK": 0.034}], "agreement": {"margin": 0.01, "all methods": {"on_each_member's_sign": {"agree": 1, "disagree": 1, "too_close_to_tell": 1}, "on_each_pair's_order": {"agree": 2, "disagree": 0, "too_close_to_tell": 1}}, "TASK against r²SCAN": {"on_each_member's_sign": {"agree": 1, "disagree": 0, "too_close_to_tell": 2}, "on_each_pair's_order": {"agree": 2, "disagree": 0, "too_close_to_tell": 1}, "mean_difference": -0.0113, "mean_absolute_difference_as_percent_of_the_mean_size": 59.6, "mean_absolute_difference_in_changes_between_members_as_percent_of_their_mean_size": 46.8}, "LAK against r²SCAN": {"on_each_member's_sign": {"agree": 2, "disagree": 0, "too_close_to_tell": 1}, "on_each_pair's_order": {"agree": 3, "disagree": 0}, "mean_difference": 0.002, "mean_absolute_difference_as_percent_of_the_mean_size": 10.5, "mean_absolute_difference_in_changes_between_members_as_percent_of_their_mean_size": 8.5}, "HSE06 against r²SCAN": {"on_each_member's_sign": {"agree": 0, "disagree": 0, "too_close_to_tell": 2}, "on_each_pair's_order": {"agree": 0, "disagree": 0, "too_close_to_tell": 1}, "mean_difference": -0.031, "mean_absolute_difference_as_percent_of_the_mean_size": 155.0, "mean_absolute_difference_in_changes_between_members_as_percent_of_their_mean_size": 80.0}}}, {"quantity": "the Fermi level's depth into the conduction band, in eV", "methods_and_checks": ["Plane-wave PAW calculations in VASP 6.6.1 (our patched build) of ordered supercells with the undoped lattice, on r²SCAN's structures (with rVV10 in a layered host), with no spin–orbit coupling. Our own script unfolds their bands onto the host's. The rise of the absorption edge, or of the Fermi level over the valence edge, missed our check: for 10 donors in oxides and GaN, HSE06's was always above the measured one, by a median of 0.24 eV, or 82%, and the meta-GGAs' by 0.23 to 0.29 eV. It had the right order in 39 of the 41 pairs of one lab's samples that differ by over 0.05 eV. Between two shapes of cell, for 120 donors and acceptors in r²SCAN, the dopant's effect on the Fermi level differed by a median of 0.006 eV (2% of its depth), and for one in ten by over 0.04 eV (9%). Its effect on the mass differed by under 4% of the mass for nine in ten."], "members": [{"member": "1.56% of the P sites (3.4×10²⁰ cm⁻³)", "note": "In TASK the conduction edge is another state than in the other methods.", "r²SCAN": 0.175, "TASK": 0.323, "LAK": 0.163}, {"member": "3.12% of the P sites (6.8×10²⁰ cm⁻³)", "note": "In TASK the conduction edge is another state than in the other methods.", "HSE06": 0.285, "r²SCAN": 0.249, "TASK": 0.406, "LAK": 0.23}, {"member": "6.25% of the P sites (1.4×10²¹ cm⁻³)", "note": "In HSE06, r²SCAN, TASK and LAK its effect on the Fermi level is uncertain. In TASK the conduction edge is another state than in the other methods.", "HSE06": 0.416, "r²SCAN": 0.37, "TASK": 0.54, "LAK": 0.348}], "agreement": {"margin": 0.03, "all methods": {"on_each_member's_sign": {"agree": 3, "disagree": 0}, "on_each_pair's_order": {"agree": 3, "disagree": 0}}, "TASK against r²SCAN": {"on_each_member's_sign": {"agree": 3, "disagree": 0}, "on_each_pair's_order": {"agree": 3, "disagree": 0}, "mean_difference": 0.158, "mean_absolute_difference_as_percent_of_the_mean_size": 59.8, "mean_absolute_difference_in_changes_between_members_as_percent_of_their_mean_size": 11.3}, "LAK against r²SCAN": {"on_each_member's_sign": {"agree": 3, "disagree": 0}, "on_each_pair's_order": {"agree": 3, "disagree": 0}, "mean_difference": -0.0177, "mean_absolute_difference_as_percent_of_the_mean_size": 6.7, "mean_absolute_difference_in_changes_between_members_as_percent_of_their_mean_size": 5.1}, "HSE06 against r²SCAN": {"on_each_member's_sign": {"agree": 2, "disagree": 0}, "on_each_pair's_order": {"agree": 1, "disagree": 0}, "mean_difference": 0.041, "mean_absolute_difference_as_percent_of_the_mean_size": 13.2, "mean_absolute_difference_in_changes_between_members_as_percent_of_their_mean_size": 8.3}}}, {"quantity": "the electrons' optical mass, in free electron masses", "methods_and_checks": ["Plane-wave PAW calculations in VASP 6.6.1 (our patched build) of ordered supercells with the undoped lattice, on r²SCAN's structures (with rVV10 in a layered host), with no spin–orbit coupling. Our own script unfolds their bands onto the host's. The masses missed our check against measured plasma energies: for 10 pairs of host and dopant, HSE06's median error was 32%, and the meta-GGAs' 19 to 34%. In HSE06, Mo in In₂O₃ got no mass, and counts as a miss. P in Ge was within 1%, Sn in In₂O₃ about 10% too light, C in GaAs 45% too heavy, and Nb in SrTiO₃ 65% too light. Two labs' masses for Al in ZnO themselves differ by a factor of 1.8. Between two shapes of cell, for 120 donors and acceptors in r²SCAN, the dopant's effect on the Fermi level differed by a median of 0.006 eV (2% of its depth), and for one in ten by over 0.04 eV (9%). Its effect on the mass differed by under 4% of the mass for nine in ten."], "members": [{"member": "1.56% of the P sites (3.4×10²⁰ cm⁻³)", "note": "In TASK the conduction edge is another state than in the other methods.", "r²SCAN": 0.434, "TASK": 0.51, "LAK": 0.459}, {"member": "3.12% of the P sites (6.8×10²⁰ cm⁻³)", "note": "In TASK the conduction edge is another state than in the other methods.", "HSE06": 0.416, "r²SCAN": 0.432, "TASK": 0.455, "LAK": 0.469}, {"member": "6.25% of the P sites (1.4×10²¹ cm⁻³)", "note": "In HSE06, r²SCAN, TASK and LAK its effect on the Fermi level is uncertain. In TASK the conduction edge is another state than in the other methods.", "HSE06": 0.42, "r²SCAN": 0.442, "TASK": 0.461, "LAK": 0.485}], "agreement": {"margin": 0.03, "all methods": {"on_each_member's_sign": {"agree": 3, "disagree": 0}, "on_each_pair's_order": {"agree": 0, "disagree": 0, "too_close_to_tell": 3}}, "TASK against r²SCAN": {"on_each_member's_sign": {"agree": 3, "disagree": 0}, "on_each_pair's_order": {"agree": 0, "disagree": 0, "too_close_to_tell": 3}, "mean_difference": 0.0393, "mean_absolute_difference_as_percent_of_the_mean_size": 9.0, "mean_absolute_difference_in_changes_between_members_as_percent_of_their_mean_size": null}, "LAK against r²SCAN": {"on_each_member's_sign": {"agree": 3, "disagree": 0}, "on_each_pair's_order": {"agree": 0, "disagree": 0, "too_close_to_tell": 3}, "mean_difference": 0.035, "mean_absolute_difference_as_percent_of_the_mean_size": 8.0, "mean_absolute_difference_in_changes_between_members_as_percent_of_their_mean_size": null}, "HSE06 against r²SCAN": {"on_each_member's_sign": {"agree": 2, "disagree": 0}, "on_each_pair's_order": {"agree": 0, "disagree": 0, "too_close_to_tell": 1}, "mean_difference": -0.019, "mean_absolute_difference_as_percent_of_the_mean_size": 4.3, "mean_absolute_difference_in_changes_between_members_as_percent_of_their_mean_size": null}}}, {"quantity": "the electrons' optical mass over that of the undoped host's rigid bands with as many, less one, in %", "methods_and_checks": ["Plane-wave PAW calculations in VASP 6.6.1 (our patched build) of ordered supercells with the undoped lattice, on r²SCAN's structures (with rVV10 in a layered host), with no spin–orbit coupling. Our own script unfolds their bands onto the host's. Between two shapes of cell, for 120 donors and acceptors in r²SCAN, the dopant's effect on the Fermi level differed by a median of 0.006 eV (2% of its depth), and for one in ten by over 0.04 eV (9%). Its effect on the mass differed by under 4% of the mass for nine in ten."], "members": [{"member": "1.56% of the P sites (3.4×10²⁰ cm⁻³)", "note": "In TASK the conduction edge is another state than in the other methods.", "r²SCAN": 2.0, "TASK": 1.0, "LAK": 2.0}, {"member": "3.12% of the P sites (6.8×10²⁰ cm⁻³)", "note": "In TASK the conduction edge is another state than in the other methods.", "HSE06": -2.0, "r²SCAN": 2.0, "TASK": -3.0, "LAK": 2.0}, {"member": "6.25% of the P sites (1.4×10²¹ cm⁻³)", "note": "In HSE06, r²SCAN, TASK and LAK its effect on the Fermi level is uncertain. In TASK the conduction edge is another state than in the other methods.", "HSE06": -3.0, "r²SCAN": 0.0, "TASK": 2.0, "LAK": 0.0}], "agreement": {"margin": 8.0, "all methods": {"on_each_member's_sign": {"agree": 0, "disagree": 0, "too_close_to_tell": 3}, "on_each_pair's_order": {"agree": 0, "disagree": 0, "too_close_to_tell": 3}}, "TASK against r²SCAN": {"on_each_member's_sign": {"agree": 0, "disagree": 0, "too_close_to_tell": 3}, "on_each_pair's_order": {"agree": 0, "disagree": 0, "too_close_to_tell": 3}, "mean_difference": -1.33, "mean_absolute_difference_as_percent_of_the_mean_size": null, "mean_absolute_difference_in_changes_between_members_as_percent_of_their_mean_size": null}, "LAK against r²SCAN": {"on_each_member's_sign": {"agree": 0, "disagree": 0, "too_close_to_tell": 3}, "on_each_pair's_order": {"agree": 0, "disagree": 0, "too_close_to_tell": 3}, "mean_difference": 0.0, "mean_absolute_difference_as_percent_of_the_mean_size": null, "mean_absolute_difference_in_changes_between_members_as_percent_of_their_mean_size": null}, "HSE06 against r²SCAN": {"on_each_member's_sign": {"agree": 0, "disagree": 0, "too_close_to_tell": 2}, "on_each_pair's_order": {"agree": 0, "disagree": 0, "too_close_to_tell": 1}, "mean_difference": -3.5, "mean_absolute_difference_as_percent_of_the_mean_size": null, "mean_absolute_difference_in_changes_between_members_as_percent_of_their_mean_size": null}}}, {"quantity": "the change in the gap once the lattice is free, in eV", "methods_and_checks": ["Plane-wave PAW calculations in VASP 6.6.1 (our patched build) of ordered supercells with the undoped lattice, on r²SCAN's structures (with rVV10 in a layered host), with no spin–orbit coupling. Our own script unfolds their bands onto the host's. None of these functionals has the carriers' dynamical screening, which narrows a real doped crystal's gap, and only the hybrid has part of their exchange. The gap's narrowing by carriers missed our check: for Si in β-Ga₂O₃ and Zn in GaAs, HSE06 gave only about 12% of that inferred from measurements, and the meta-GGAs about 5%. For 11 isovalent dopants in tetrahedral hosts and In₂O₃, HSE06's change of gap, with the lattice free, always had the measured sign, and a median error of 0.02 eV, or 18% (15 to 34% in the meta-GGAs). It missed our check on the differences between one host's dopants. The array's shape matters. For 147 dopants in two shapes of cell, scaled to one concentration, r²SCAN's change of gap differed by a median of 0.012 eV (28% of it), and for one in ten by over 0.04 eV, or more than its own size. The edges are the host's own, at Γ and at M, and each is the mean of any states that the dopant splits, at one k-point of the cell. Its own states, a split-off one or another valley may lie further into the gap. To that is added the undoped host's change of gap, in r²SCAN, under the strain that would free the doped cell."], "members": [{"member": "3.12% of the P sites (6.8×10²⁰ cm⁻³)", "note": "In TASK the conduction edge is another state than in the other methods.", "HSE06": -0.03, "r²SCAN": -0.008, "LAK": -0.006}, {"member": "6.25% of the P sites (1.4×10²¹ cm⁻³)", "note": "In HSE06, r²SCAN, TASK and LAK its effect on the Fermi level is uncertain. In TASK the conduction edge is another state than in the other methods.", "HSE06": -0.039, "r²SCAN": 0.0, "LAK": 0.004}], "agreement": {"margin": 0.01, "all methods": {"on_each_member's_sign": {"agree": 0, "disagree": 0, "too_close_to_tell": 2}, "on_each_pair's_order": {"agree": 0, "disagree": 0, "too_close_to_tell": 1}}, "r²SCAN against HSE06": {"on_each_member's_sign": {"agree": 0, "disagree": 0, "too_close_to_tell": 2}, "on_each_pair's_order": {"agree": 0, "disagree": 0, "too_close_to_tell": 1}, "mean_difference": 0.0305, "mean_absolute_difference_as_percent_of_the_mean_size": 88.4, "mean_absolute_difference_in_changes_between_members_as_percent_of_their_mean_size": null}, "LAK against HSE06": {"on_each_member's_sign": {"agree": 0, "disagree": 0, "too_close_to_tell": 2}, "on_each_pair's_order": {"agree": 0, "disagree": 0, "too_close_to_tell": 1}, "mean_difference": 0.0335, "mean_absolute_difference_as_percent_of_the_mean_size": 97.1, "mean_absolute_difference_in_changes_between_members_as_percent_of_their_mean_size": null}}}, {"quantity": "the lattice's mean linear strain over the dopants' density, in Å³", "methods_and_checks": ["r²SCAN in VASP 6.6.1 (our patched build): the stress of an ordered supercell, relaxed at the undoped lattice, over the host's stiffness. Against measured lattices, for 17 dopants in Si, Ge, diamond, GaAs, GaSb and two oxides, the median error in the strain over the dopants' density was 0.25 Å³, or 9%, with every sign right, which passed our check. In those oxides, Nb's in SrTiO₃ was 1% too large, and Sn's in In₂O₃ 37% too small. It has no layered host. "], "members": [{"member": "3.12% of the P sites (6.8×10²⁰ cm⁻³)", "note": "In TASK the conduction edge is another state than in the other methods.", "r²SCAN": -0.24}, {"member": "6.25% of the P sites (1.4×10²¹ cm⁻³)", "note": "In HSE06, r²SCAN, TASK and LAK its effect on the Fermi level is uncertain. In TASK the conduction edge is another state than in the other methods.", "r²SCAN": -0.04}]}]}